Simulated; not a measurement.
{"formula": "Tl2Au2ThTe4", "space_group": "C2/m", "property": "band gap", "method": {"name": "HSE06, without phonons or spin–orbit coupling, but for the values that name the coupling", "program": "dft", "known_error": "In our tests on 27 semiconductors to which it gave under 1 eV, HSE06 missed the measured gap by 0.2 eV on average."}, "notes": ["The change that spin–orbit coupling makes to the gap is from HSE06 made self-consistent with it.", "In our tests on 16 gaps under 4 eV, HSE06 with the coupling was 0.2 eV narrower than measured on average, and it can be 1 eV narrower in an ionic crystal."], "structure": {"cell": {"a": 15.704, "b": 4.42, "c": 8.512, "beta": 109.84}, "sites": [["Tl", "4i", 0.1342, 0, 0.5778], ["Au", "4i", 0.3221, 0, 0.9979], ["Th", "2a", 0, 0, 0], ["Te", "4i", 0.2061, 0, 0.2172], ["Te", "4i", 0.4852, 0, 0.2531]], "relaxed_in": "r²SCAN+rVV10", "starting_structure": "a calculated one from the Alexandria database"}, "values": {"band_gap_eV": 0.93, "gap_type": "direct", "valence_top_at": "Γ", "conduction_bottom_at": "Γ", "least_direct_gap_eV": 0.93, "band_gap_with_spin_orbit_eV": 0.84, "least_direct_gap_with_spin_orbit_eV": 0.84}, "ground_state": {"method": "r²SCAN+rVV10", "program": "dft", "energy_above_hull_meV_per_atom": 36, "band_gap_eV": 0.71, "band_gap_with_spin_orbit_eV": 0.57, "magnetic_order": "none"}, "notes_on_the_results": {"notes": ["The coupling changes the ground state's gap by at most a third, and on average narrows its direct gaps by under a third of the least one, so the bands are taken not to be inverted by it."]}, "run_times": {"this_property": ["HSE06 single point with band energies, 3 runs (9 atoms): from 14 s (16 k-points, bands at 4 k-points) to 60 s (72 k-points, bands at 4 k-points) on 16 vCPUs (Intel Xeon), summing to 94 s.", "HSE06+SOC single point with band energies (9 atoms, 36 k-points, bands at 1 k-point): 3.2 min on 32 vCPUs (Intel Xeon).", "Together these used 2.1 vCPU-hours."]}}